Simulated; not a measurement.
{"title": "Electromigration: the electrons' wind on Ru as it jumps into a vacancy of Ru2Si", "method": "Plane-wave PAW DFT, at 570 eV with a Fermi–Dirac smearing of 0.1 eV and no spin–orbit coupling, in a cell of 96 sites at the cold lattice. r²SCAN relaxed this named jump's ends, from shaken starts, and its path, by a nudged elastic band of five images that also tried three routes to the side, and searched its start and top for lower electronic states. Other routes through the crystal weren't searched here. On a spline through that band, and with no further relaxation, 13 images gave self-consistent Hamiltonians on 5×5×5 k-points, which the program projected on s, p and d orbitals on 2×2×2. The highest energy is that of a parabola through the top three. The wind is from our own script, and not from that program. It sets each Hamiltonian into the infinite crystal, solves for the scattered waves at the Fermi level (broadened by 0.06 eV) to all orders, fills them as a current would with one relaxation time for all, and sums their work on the atom and its yielding neighbours. Between images it interpolates the Hamiltonians by a cubic, and takes more points of that wherever the force peaks. PBEsol, RPBE and LAK take the same path, scaled to each one's own volume of the crystal, and start from the same spin state. This is a jump in the bulk, whereas atoms in a thin line mostly move along its boundaries and faces. LAK's energies aren't given.", "our tests": "From cells of 64 sites to ones of 108 or 125, r²SCAN's K changed by 1 to 11% for the own atoms of Al, Cu and Mo, by 9 µΩ·cm (over half of a value near zero) for Rh's, and by 40% for Ni in NiAl. From about 100 sites to twice as many, it changed by 7% for that jump and by 4% for one of Al in CuAl2. Twice as many images changed it by 2% or less for Mn in Cu and Nb in Al3Nb, by 3 and 12 µΩ·cm (17% and nearly all, of values near zero) for Ir in IrAl and Rh in RhSi, and by 6 to 48% for Co in Cu, Rh, Ir, W and Co2Si, whose electronic state seems to switch on the way. A band of 11 images changed it by at most 5% in five crooked jumps, and twice the broadening raised Mo's by 11%. On unrelaxed jumps in PBEsol, a rough second route through the program's own linear response gave the force at the top within about 15% in Cu and Al and 35% in Mo. The single relaxation time is untested, and matters most where electrons and holes nearly cancel.", "lab check": "This method missed its lab check. Against 14 firmly measured effective charges times resistivities, nearly all in noble or simple metals, the main method had the wrong sign in 1 (sodium, whose cold cell distorted), and erred by a factor of 1.7 on average, with a wrong sign counted as tenfold. Against 14 less certain ones it had the wrong sign in 4, and the factor was 3.3. In transition metals its sign was wrong in 3 of 4. Most measurements include the direct force, and laboratories differ severalfold. We found none for Ru, Mo, Rh, Ir, W or a compound.", "host": {"formula": "Ru2Si", "structure": "space group Pnma", "space group": "Pnma (62)", "a, b and c in r²SCAN, Å": [5.267, 4.006, 7.392]}, "jump": {"sites": "from the Ru site 4c (number 1) to the Ru site 4c (number 2)", "length, Å": 2.75, "in units of a, b and c": [-0.35, 0.0, 0.28], "its path, in r²SCAN": "With its copies this jump leads only among a few sites, so it carries no matter by itself."}, "result": {"about": "K is the current's work over the whole jump, divided by the jump's length, the charge e and the current density. It's negative where the atom is pushed along the electrons' flow, towards the anode, and K over the metal's resistivity is the wind's part of this jump's effective charge Z*. The field's direct force isn't in it. An element's measured Z* combines all the jumps that carry it through the crystal, and a solute's also has the flow of vacancies around it.", "the wind's coefficient K, in µΩ·cm, for a current along the jump": {"r²SCAN": -75, "PBEsol": -43, "RPBE": -54, "LAK": -110}, "K with the Fermi level 0.05 eV lower and higher, in r²SCAN": [-113, -35], "direction": "As calculated, with the current along the jump, the wind pushes it along the electrons' flow in each method, and their range is 95% of their mean. K's real sign may be the opposite, since this method often had the wrong sign against the few, uncertain measurements in transition metals. This record's doubts may reach the sign too.", "K for other currents, over the jump's length in their direction, in r²SCAN": {"along a": -93, "along c": -61}, "the size of its mean force at 10 MA/cm², in r²SCAN, eV/µm": 0.075, "the highest energy over the start, with no current, eV": {"r²SCAN": 1.6, "PBEsol": 1.98, "RPBE": 1.58}, "rates": {"about": "The common logarithm of (kT/h) exp(−E/kT), per second, for this jump once the vacancy is there, with the highest energy as E. The prefactor is assumed, so it may be a power of ten or two off. In our tests, larger cells changed such barriers by up to 7%, or by up to about 2.5 powers of ten at 105 °C.", "105 °C": {"r²SCAN": -8.4, "PBEsol": -13.5, "RPBE": -8.2}, "400 °C": {"r²SCAN": 1.2, "PBEsol": -1.7, "RPBE": 1.3}}, "the highest energy over the end, for the jump back, eV": {"r²SCAN": 1.41, "PBEsol": 1.77, "RPBE": 1.4}}, "along the path, in r²SCAN": {"the atom's progress along the jump at each image, Å": [0.15, 0.2, 0.3, 0.5, 0.76, 1.06, 1.39, 1.74, 2.05, 2.31, 2.51, 2.66, 2.78], "energy at each image, eV": [0.0, 0.13, 0.45, 0.89, 1.29, 1.56, 1.59, 1.4, 1.05, 0.72, 0.46, 0.28, 0.19], "K in each stretch between images, µΩ·cm (none where the atom advances under 0.08 Å, though the work there counts in the whole)": [null, 140, -142, -480, -179, -250, -111, 74, 124, 67, 26, 149], "its nearest atoms in r²SCAN, Å": {"at the start": ["2 Si at 2.40", "1 Si at 2.47", "1 Ru at 2.69", "1 Ru at 2.75", "1 Ru at 2.82", "2 Ru at 2.83", "2 Ru at 2.84"], "at the top": ["2 Si at 2.31", "1 Si at 2.49", "1 Ru at 2.64"]}, "the whole defect's resistivity, µΩ·cm per at.%": {"by our script, with Ziman's formula, along the jump": {"at the start": 55.6, "at the middle image": 136.0}, "at the start, as a mean over directions": {"by that formula": 46.3, "by the program's own solver, in r²SCAN": 47.3}}}, "doubts": ["Some of these results are doubtful; see the notes after them."], "series": ["The electrons' wind on the host atoms in conductors for wiring"], "structures, in r²SCAN": {"crystal": {"primitive vectors, Å": [[0.0, -4.0064, 0.0], [-5.2671, 0.0, 0.0], [0.0, 0.0, -7.3918]], "atoms, Å": ["Si -1.0578 -3.0048 -4.4179", "Si -4.2093 -1.0016 -2.9739", "Si -3.6914 -3.0048 -6.6698", "Si -1.5757 -1.0016 -0.722", "Ru -5.1935 -1.0016 -5.2637", "Ru -0.0736 -3.0048 -2.128", "Ru -2.56 -1.0016 -5.8239", "Ru -2.7072 -3.0048 -1.5679", "Ru -3.512 -3.0048 -4.1815", "Ru -1.7552 -1.0016 -3.2103", "Ru -0.8784 -3.0048 -6.9062", "Ru -4.3887 -1.0016 -0.4856"], "supercell, in primitive vectors": [[-2, 0, -1], [2, 0, -1], [0, -2, 1]]}, "the jump's two sites, Å": [[-5.1935, -1.0016, -5.2637], [-7.0223, -1.0016, -3.2103]], "the atom and its nearest at the start, from its first site": ["Ru -0.03 -0.001 0.17", "Si -1.264 -1.938 0.859", "Si -1.261 1.938 0.86", "Si 1.158 0.001 2.338", "Ru -2.632 0 -0.514", "Ru 2.622 0.001 -0.551", "Ru 0.779 0 -2.536", "Ru 1.738 -2.018 1.062", "Ru 1.737 2.019 1.062", "Ru -0.965 -1.997 -1.618", "Ru -0.966 1.996 -1.619", "Si 1.473 -2.043 -1.406", "Si 1.473 2.044 -1.406", "Si -1.679 -0.001 -2.827", "Ru -0.15 -1.919 3.065", "Ru -0.15 1.921 3.067", "Ru -0.018 -3.984 -0.009", "Ru -0.017 3.984 -0.01", "Ru 3.522 0 2.056", "Ru -3.65 2.025 1.057", "Ru -3.652 -2.025 1.057"], "the atom and its nearest at the top, from its first site": ["Ru -0.874 0 0.905", "Si -1.099 -2.299 0.933", "Si -1.098 2.3 0.933", "Si 1.126 0 2.382", "Ru -2.726 -0.001 -0.973", "Ru -0.19 -1.919 3.135", "Ru -0.19 1.919 3.136", "Ru -0.786 1.912 -1.448", "Ru -0.784 -1.913 -1.448", "Ru 1.572 -1.967 1.001", "Ru 1.573 1.968 1.001", "Ru -3.444 1.894 1.034", "Ru -3.445 -1.894 1.035", "Si -4.12 0.001 2.315", "Si -1.673 0 4.432", "Ru 2.64 0.001 -0.542", "Si -1.32 0 -2.958", "Ru -2.785 2.029 3.698", "Ru -2.785 -2.029 3.698", "Si 1.612 2.041 -1.481", "Si 1.614 -2.041 -1.481"]}, "notes_on_the_results": {"doubts": ["Even the cell's outer half moves by 0.07 Å (rms), so the strain fills the cell. "]}, "run_times": ["r²SCAN relaxation of the perfect crystal (12 atoms): 53 s on 8 vCPUs (AMD EPYC).", "r²SCAN relaxations and nudged elastic band in the DFT code (95 atoms): 6,503 s on 16 vCPUs (Intel Xeon).", "r²SCAN single points along a jump, with their models in local orbitals, in the DFT code (95 atoms): 2,783 s on 32 vCPUs (AMD EPYC).", "PBEsol stresses of the perfect crystal, for its volume, in the DFT code (12 atoms): 91 s on 8 vCPUs (AMD EPYC).", "PBEsol single points along a jump, with their models in local orbitals, in the DFT code (95 atoms): 3,769 s on 32 vCPUs (Intel Xeon).", "RPBE stresses of the perfect crystal, for its volume, in the DFT code (12 atoms): 91 s on 8 vCPUs (AMD EPYC).", "RPBE single points along a jump, with their models in local orbitals, in the DFT code (95 atoms): 6,419 s on 32 vCPUs (Intel Xeon).", "LAK stresses of the perfect crystal, for its volume, in the DFT code (12 atoms): 105 s on 8 vCPUs (AMD EPYC).", "LAK single points along a jump, with their models in local orbitals, in the DFT code (95 atoms): 3,447 s on 32 vCPUs (Intel Xeon).", "r²SCAN residual resistivity in the DFT code (95 atoms): 473 s on 16 vCPUs (AMD EPYC)."]}